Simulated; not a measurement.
{"formula": "Ca8N4S", "space_group": "F-43m", "property": "Raman spectrum", "method": {"name": "harmonic modes at Γ, from force constants, Born charges and Raman tensors by perturbation theory in r²SCAN, with Placzek's formula for a powder's areas at 532 nm and 300 K, off resonance", "program": "The DFT code, with our own scripts for the modes, their symmetries and their areas", "known_error": "In our tests on 40 insulators, half of 110 measured Raman lines were met within 1.4%, and nine in ten within 7%; the line of largest area was the one that is measured strongest in 8 of 10 crystals (whose spectra we took from memory), and no efficiency was set against a measured one."}, "notes": ["Strongest means of largest area. Widths aren't calculated, and a narrow line may stand taller.", "Only a few kinds of bond are examined in naming a mode's motion, so it may also stretch others.", "Polar modes are given at their transverse frequencies, with only the Raman area that is scattered within about 15 cm⁻¹ of those. Their longitudinal and oblique waves scatter at other frequencies, and are left out of the lines, the total and the shares.", "Stability away from Γ wasn't calculated."], "caution": "Some of these results are doubtful; see the notes after them.", "values": {"lines_allowed_by_symmetry": 12, "strongest_line_cm-1": 336, "strongest_line_percent_of_area": 34, "strongest_line_efficiency_1e-9_per_cm_per_sr": 6700, "total_efficiency_1e-9_per_cm_per_sr": 20000, "lines": [{"frequency_cm-1": 126, "symmetry": "T2", "area_percent_of_strongest": 53, "kinetic_energy_and_motion": "Ca 52%, S 46%"}, {"frequency_cm-1": 166, "symmetry": "E", "area_percent_of_strongest": 44, "kinetic_energy_and_motion": "Ca 100%"}, {"frequency_cm-1": 182, "symmetry": "T2", "area_percent_of_strongest": "<1", "kinetic_energy_and_motion": "Ca 95%"}, {"frequency_cm-1": 233, "symmetry": "E", "area_percent_of_strongest": 25, "kinetic_energy_and_motion": "Ca 93%"}, {"frequency_cm-1": 265, "symmetry": "T2", "area_percent_of_strongest": 4, "kinetic_energy_and_motion": "Ca 93%"}, {"frequency_cm-1": 292, "symmetry": "A1", "area_percent_of_strongest": 10, "kinetic_energy_and_motion": "Ca 100%"}, {"frequency_cm-1": 320, "symmetry": "T2", "area_percent_of_strongest": 2, "kinetic_energy_and_motion": "Ca 52%, S 29%, N 19%"}, {"frequency_cm-1": 326, "symmetry": "T2", "area_percent_of_strongest": 6, "kinetic_energy_and_motion": "N 67%, Ca 24%; stretches Ca–N"}, {"frequency_cm-1": 336, "symmetry": "E", "area_percent_of_strongest": 100, "kinetic_energy_and_motion": "N 93%; stretches Ca–N"}, {"frequency_cm-1": 358, "symmetry": "A1", "area_percent_of_strongest": 11, "kinetic_energy_and_motion": "Ca 100%"}, {"frequency_cm-1": 419, "symmetry": "T2", "area_percent_of_strongest": "<1", "kinetic_energy_and_motion": "N 94%; stretches Ca–N"}, {"frequency_cm-1": 489, "symmetry": "A1", "area_percent_of_strongest": 40, "kinetic_energy_and_motion": "N 100%; stretches Ca–N"}], "optical_modes_by_where_symmetry_allows_them": {"Raman": "3A1 + 3E", "Raman and infrared": "6T2", "neither Raman nor infrared": "3T1"}, "mean_electronic_permittivity": 7.59}, "structure": {"cell": {"a": 10.53}, "sites": [["Ca", "16e", 0.1445, 0.1445, 0.1445], ["Ca", "16e", 0.6082, 0.6082, 0.6082], ["N", "16e", 0.376, 0.376, 0.376], ["S", "4a", 0, 0, 0]], "relaxed_in": "r²SCAN", "starting_structure": "a calculated one from the Alexandria database"}, "ground_state": {"method": "r²SCAN", "program": "dft", "energy_above_hull_meV_per_atom": 55, "magnetic_order": "none"}, "notes_on_the_results": {"notes": ["For the three strongest lines, the sites with at least 15% of the kinetic energy are: N (93%) in the E line at 336 cm⁻¹; S (46%), Ca1 (32%) and Ca2 (20%) in the T2 line at 126 cm⁻¹; Ca1 (51%) and Ca2 (49%) in the E line at 166 cm⁻¹. An element's sites are numbered in the structure's order.", "With a least direct gap of only 1.01 eV in r²SCAN, the Raman strengths are rough, and in our test a gap of 1.2 eV gave ZnO the wrong strongest line. They grow fast as a gap narrows, so any error in the gap shows in them, and a laser of 2.33 eV that is near the real gap, or above it, gives other strengths, by resonance.", "The remaining notes are on the crystal's structure and ground state.", "At its size, the gap in r²SCAN is typically 20 to 40% too narrow, by our tests, and can be under half the real one."]}, "run_times": {"this_property": ["r²SCAN DFPT Γ-point phonons, permittivity and Born charges with their ground state (13 atoms, 5×5×5 k-mesh, further k-points of its own for the field's response): 31 s on 16 vCPUs (AMD EPYC).", "r²SCAN DFPT Raman tensors and χ⁽²⁾ with their ground state (13 atoms, 3×3×3 k-mesh, 5×5×5 k-mesh for the density and further k-points of its own for the field's response): 47 s on 16 vCPUs (AMD EPYC).", "Together these used 21 vCPU-minutes."]}}